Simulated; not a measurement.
{"formula": "Ti4VB6", "space_group": "Cmmm", "property": "optical response and colour of a metal", "method": {"name": "r²SCAN", "program": "dft", "known_error": "In our tests on 21 metals, its reflectance near 633 nm missed the measured one by 4 percentage points in the median, but by 19 to 28 in copper, TiN and AuAl₂, and in an earlier test by 38 in VN."}, "notes": ["The spectrum is that of independent particles, without local fields or spin–orbit coupling. The free electrons' damping isn't calculated, but taken as 0.1 eV. The transitions between bands are smeared by 0.1 eV, and their lifetimes, which would smooth peaks and dips, are left out.", "A reflectance is a flat surface's at normal incidence, and the colour is that of its mirror reflection in daylight. They and ε are means over polarisations. The film is free-standing and has that mean ε, and the sunlight is AM1.5G. The sphere is far smaller than the wavelength, and a value for a range is a mean over photon energy.", "The lowest plasmon is taken as the first energy at which ε₁ rises through zero with an ε₂ under 2, or under 5 if that zero is sharp. The strongest peak of energy loss can lie far higher. Over 8 eV ε₁ often grazes zero, so the plasmon can be many eV wide, and another zero could have counted. Its energy hasn't been tested against measurement."], "structure": {"cell": {"a": 3.019, "b": 22.106, "c": 3.218}, "sites": [["Ti", "4i", 0, 0.3869, 0], ["Ti", "4j", 0, 0.1939, 0.5], ["V", "2a", 0, 0, 0], ["B", "4i", 0, 0.2719, 0], ["B", "4j", 0, 0.0802, 0.5], ["B", "4j", 0, 0.4611, 0.5]], "relaxed_in": "r²SCAN", "starting_structure": "a calculated one from the Open Quantum Materials Database"}, "values": {"unscreened_plasma_energy_of_free_electrons_eV": 3.52, "least_unscreened_plasma_energy_over_polarisations_eV": 2.35, "polarisation_of_plasmon_and_onset": "along a", "lowest_plasmon_eV": 8.13, "interband_onset_eV": null, "reflectance_percent": {"450 nm": 44, "550 nm": 46, "633 nm": 52, "650 nm": 53}, "permittivity_at_633_nm": {"ε1": 0.54, "ε2": 18}, "interband_ε2": {"0.5 eV": 43, "0.75 eV": 36, "1 eV": 30, "1.25 eV": 31, "1.5 eV": 26, "2 eV": 17, "3 eV": 15, "5 eV": 9.0}, "colour_CIELAB": {"L*": 74, "a*": 3, "b*": 3, "C*": 4}, "sunlight_absorbed_by_an_opaque_piece_percent": 46, "daylight_through_a_10_nm_film_percent": 28, "width_of_hyperbolic_range_eV": 0.0, "absorption_of_a_small_sphere_in_water_um2_per_um3": {"400 to 700 nm": 14, "700 to 1350 nm": 5.1}, "mean_interband_ε2_from_800_to_2500_nm": 32}, "ground_state": {"method": "r²SCAN", "program": "dft", "energy_above_hull_meV_per_atom": 78, "magnetic_order": "none"}, "notes_on_the_results": {"notes": ["The free electrons' plasma energy is 3.52 eV (4.5 along a, 2.4 along b and 3.3 along c). The plasmon is given for light polarised along a, where the crystal conducts best. That polarisation's ε₁ first rises through zero at 1.13 eV, but with an ε₂ of 23 that is too damped to count as a plasmon. The lowest zero that is sharp, or has little loss, is the plasmon at 8.13 eV.", "For light polarised along a, the ε₂ of the transitions between bands is already over 1 at 0.3 eV, the lowest energy that is looked at, so no onset is given. A clear window, in which it stays under 1 just above the plasmon, is looked for only where the plasmon lies under 5 eV.", "At 633 nm, by axis, ε is −1.8 + 20i along a, −0.40 + 16i along b and 3.8 + 18i along c. Depending on the polarisation, it reflects 56% along a, 51% along b and 49% along c, a contrast of 6 points by the unrounded values.", "The absorption of a small sphere of it in water has no strong, clear peak between 0.5 and 5 eV, but rises to 52 μm² per μm³ by 5 eV. The sphere's plasmon needs ε₁ near −3.5 and a small ε₂.", "From 0.33 eV to 1.13 eV, ε₁ is negative for one polarisation and positive for another, and that is the widest of several such stretches. But to count as hyperbolic it has to be larger in size than ε₂ in both, and no such range is 0.05 eV wide. Within that stretch it comes nearest at 0.73 eV, where ε is −14 + 39i along a, 8.4 + 44i along b and 12 + 33i along c."]}, "run_times": {"this_property": ["r²SCAN single point with independent-particle optics (11 atoms, 630 k-points, 315-point k-mesh for the optics, 104 bands, k·p interpolation between the k-points): 81 s on 4 vCPUs (AMD EPYC)."]}}